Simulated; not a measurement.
{"formula": "ZnO", "space_group": "R3m", "property": "Seebeck coefficient against doping and temperature", "of": {"carriers": "electrons"}, "method": {"name": "Boltzmann equation at a constant relaxation time, on r²SCAN's bands with spin–orbit coupling", "program": "The DFT code and BoltzTraP2 26.3.1", "known_error": "In our only tests with gaps over 1 eV in r²SCAN, on three oxides and TiCoSb, whose gaps reach 2.2 eV, it fell short of all 14 measured coefficients, typically by a third."}, "notes": ["BoltzTraP2 interpolated the bands from 111 k-points that symmetry leaves distinct, and misses further points near the edges by about 1 meV.", "Each mass is that of one parabolic band with as many electrons and the same conductivity or Seebeck coefficient.", "The values without an axis are for grains of all orientations side by side.", "While one sign of carrier conducts, the coefficient depends on how the relaxation time changes with energy, and not on its length. The second set of values has scattering in proportion to the density of states, which in doped crystals missed measurements by more, nearly always falling short, and sometimes had the wrong sign.", "The highest power factor is sought among the dopings of 10¹⁷ to 10²¹ per cm³ that give the coefficient the carriers' own sign, and leave the Fermi level within 0.5 eV of the gap.", "Doping only moves the Fermi level in the static crystal's bands, which is crude at 10²¹ per cm³. Phonon drag and polarons are left out, and whether the crystal can be so doped or so heated isn't calculated.", "The remaining notes are on the crystal's structure and ground state.", "The gap of an oxide of Zn, Cd, In or tetravalent Sn in r²SCAN is often half the real one."], "caution": "Some of these results are doubtful; see the notes after them.", "values": {"net_doping_per_cm3": [1e+18, 1e+19, 1e+20, 1e+21], "seebeck_coefficient_microvolt_per_K": {"300 K": [-284, -115, -32, null], "600 K": [-376, -190, -63, null], "900 K": [-432, -241, -92, null]}, "seebeck_coefficient_with_scattering_by_density_of_states_microvolt_per_K": {"300 K": [-232, -76, -13, null], "600 K": [-320, -138, -28, null], "900 K": [-372, -184, -46, null]}, "seebeck_coefficient_by_axis_microvolt_per_K": {"a": {"300 K": [-284, -114, -32, null], "600 K": [-376, -189, -63, null], "900 K": [-432, -241, -92, null]}, "c": {"300 K": [-284, -115, -32, null], "600 K": [-376, -190, -63, null], "900 K": [-433, -242, -93, null]}}, "conductivity_over_relaxation_time_1e18_per_ohm_m_s": {"300 K": [0.14, 1.3, 10, null], "600 K": [0.13, 1.2, 10, null], "900 K": [0.12, 1.2, 9.8, null]}, "conductivity_over_relaxation_time_by_axis_1e18_per_ohm_m_s": {"a": {"300 K": [0.14, 1.3, 10, null], "600 K": [0.13, 1.2, 10, null], "900 K": [0.12, 1.2, 9.8, null]}, "c": {"300 K": [0.14, 1.3, 10, null], "600 K": [0.13, 1.2, 10, null], "900 K": [0.12, 1.2, 10, null]}}, "undoped_seebeck_coefficient_microvolt_per_K": {"900 K": -526}, "undoped_seebeck_coefficient_with_scattering_by_density_of_states_microvolt_per_K": {"900 K": -632}, "undoped_seebeck_coefficient_by_axis_microvolt_per_K": {"a": {"900 K": -513}, "c": {"900 K": -554}}, "undoped_conductivity_over_relaxation_time_1e18_per_ohm_m_s": {"900 K": 0.0062}, "undoped_conductivity_over_relaxation_time_by_axis_1e18_per_ohm_m_s": {"a": {"900 K": 0.0063}, "c": {"900 K": 0.0062}}, "undoped_carriers_of_each_sign_per_cm3": {"900 K": 4.7e+16}, "fermi_level_above_the_conduction_band_bottom_eV": {"300 K": [-0.02, 0.08, 0.34, null], "600 K": [-0.09, 0.05, 0.33, null], "900 K": [-0.19, 0.0, 0.32, null]}, "conductivity_mass_in_electron_masses": {"300 K": [0.2, 0.21, 0.28, null], "600 K": [0.22, 0.23, 0.28, null], "900 K": [0.24, 0.24, 0.29, null]}, "seebeck_mass_in_electron_masses": {"300 K": [0.19, 0.2, 0.23, null], "600 K": [0.2, 0.2, 0.23, null], "900 K": [0.21, 0.21, 0.23, null]}, "highest_power_factor_over_relaxation_time_1e10_W_per_m_K2_s": {"300 K": 1.7, "600 K": 4.8, "900 K": 8.8}, "doping_at_that_power_factor_per_cm3": {"300 K": 7e+18, "600 K": 2e+19, "900 K": 5e+19}, "seebeck_coefficient_at_that_power_factor_microvolt_per_K": {"300 K": -133, "600 K": -134, "900 K": -130}, "gap_of_these_bands_eV": 1.18}, "structure": {"cell": {"a": 3.229, "c": 23.531}, "sites": [["Zn", "3a", 0, 0, 0], ["Zn", "3a", 0, 0, 0.2221], ["Zn", "3a", 0, 0, 0.4444], ["O", "3a", 0, 0, 0.0839], ["O", "3a", 0, 0, 0.3062], ["O", "3a", 0, 0, 0.5283]], "relaxed_in": "r²SCAN", "starting_structure": "a calculated one from the Open Quantum Materials Database"}, "ground_state": {"method": "r²SCAN", "program": "dft", "energy_above_hull_meV_per_atom": 0, "magnetic_order": "none"}, "notes_on_the_results": {"notes": ["The bands have a gap of 1.18 eV, against a gap of 1.20 eV without spin–orbit coupling.", "Within 0.3 eV of their bottom, the conduction bands have minima at Γ (one valley).", "The undoped values hang on the gap, and the coefficient above all on the assumption that electrons and holes have the same relaxation time. At 900 K they hold only for a perfect crystal, since a real one's defects can outnumber so few carriers. At 300 and 600 K the gap is too wide for the sums to give them.", "A null Seebeck coefficient at one doping is where the Fermi level would lie over 0.5 eV beyond the gap, which wasn't calculated."]}, "run_times": {"this_property": ["r²SCAN+SOC single point with band energies (6 atoms, 144 k-points, bands at 72 k-points): 5 s on 16 vCPUs (AMD EPYC).", "r²SCAN+SOC single point with band energies, 2 runs (6 atoms, 144 k-points): 9 s (bands at 12 k-points) and 11 s (bands at 47 k-points) on 4 vCPUs (AMD EPYC).", "BoltzTraP2, band interpolation and Boltzmann transport (6 atoms, 16 bands, 111 irreducible k-points): 9 s on 4 vCPUs (AMD EPYC).", "BoltzTraP2, band interpolation and search for valleys (6 atoms, 16 bands, 111 irreducible k-points): 9 s on 4 vCPUs (AMD EPYC).", "Together these used 3.9 vCPU-minutes."]}}